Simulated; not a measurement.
{"step": "Si(CH3)(N(C(CH3)(NCH3))(CH3))* → SiN(C(CH3)(NCH3))(CH3)* + CH3*", "face": "Ru(0001)", "about": "Part of a network of reactions for the thermal atomic layer deposition of Ru on itself. The slab was cut from the crystal at rev-vdW-DF2's lattice (a = 2.711, c = 4.276 Å), and is 6.4 Å thick, with its lowest 50% of atoms held. In rev-vdW-DF2's tests of this slab with Cl, CO and an adatom, a finer k-mesh than the energies' moved an energy of adsorption by up to 0.01 eV (0.5%), a wider cell (where the site was the same) by 0.01 eV (0.6%), and more held layers by 0.07 eV (3.3%), where the percentages are of those energies' mean size.", "method": "Plane-wave PAW DFT in our DFT code. rev-vdW-DF2 made the structures and vibrations, from starts that learned potentials proposed, and r²SCAN+rVV10, optB88-vdW and RPBE are single points on those structures. optB88-vdW is close kin to rev-vdW-DF2, so their agreement shows little, and RPBE has no dispersion, so it binds large fragments too weakly. A star marks what is adsorbed. Each fragment is alone in its cell on a clean face, where a film that grows is crowded and rough. Energies are electronic, with no zero-point energy unless they say so. The slab is Ru64, with its lowest 32 atoms held, in a cell of 1.02 nm² by 25 Å, with a dipole correction. Its k-mesh is 2×2 shifted for structures and 3×3 shifted for energies, which are extrapolated from a Gaussian smearing of 0.2 eV. Each energy had a search for lower electronic states. rev-vdW-DF2's also tested for a magnet, and the other methods have spin only where it found one. Wavenumbers are with the slab held still, so by the reduced mass the stretch of a bond to one of its atoms is too low, by up to about half where that atom is much the lighter. Reactants and products are each at their lowest found, and apart, from runs that aren't among those timed here. Atoms count as bonded within 1.22 times the sum of their covalent radii plus 0.1 Å, and hollows of different stacking aren't told apart.", "search": "The learned potential PET-MAD began 18 scans and 40 guesses with the bonds half made, and refined the lowest, which it also tried at 24 other places. Another learned potential climbed from 32 copies of the lowest tops. DFT tried 2 of the lowest paths, and a lower one may exist. Moves between sites and conformers are taken to be faster than the step. One calculator jumped between all these structures, which is the likely cause of any warning on its trajectory's energy.", "known_errors": ["Against 15 barriers of small molecules on Ru, Rh, Ir and NiAl, derived from measurements (three are those of functionals that match molecular beams, one of them RPBE), the mean absolute error was 0.41 eV (46% of the mean size) in rev-vdW-DF2, 0.50 (55%) in r²SCAN+rVV10, 0.35 (39%) in optB88-vdW and 0.16 (18%) in RPBE. On average rev-vdW-DF2 put the 7 from the gas 0.56 eV (77%) too low, the 5 splittings on the surface 0.29 eV (31%) too low and the 3 recombinations 0.28 eV (22%) too high. In rev-vdW-DF2, 29 differences between them of over 0.2 eV (0.87 on average) were 58% off, and 86% had the right sign. So rev-vdW-DF2 missed our pass mark (0.2 eV and 25%, with differences under 50% off and 85% right in sign). RPBE met it. Trends between faces are barely tested. No measured case had a halogen, a precursor or a large ligand, or was on Mo or a silicide.", "A random 162 steps were searched again on PET-MAD alone, about three times as hard and from another seed. In rev-vdW-DF2 its top was over 0.1 eV lower (about 14% of a typical barrier) in 24, and that much higher in 11. Only 10 of the lower ones were converged saddles that lead to the products, and those were at most 0.5 eV lower.", "As a test of the program alone, VASP made r²SCAN+rVV10 single points on the same structures for 1099 steps of smaller fragments without spin. Its barriers differed from our DFT code's by a mean 0.004 eV (0.6% of their mean size), and by at most 0.03."], "outcome": "The top is a saddle that was converged on DFT's forces, with a negative curvature along its mode. DFT relaxations from its two sides gave the structures before and after it. Those could stop at 0.05 eV/Å, so either may be a shelf and no true minimum.", "top_above_the_reactants_eV": {"rev-vdW-DF2": 1.29, "r²SCAN+rVV10": 1.28, "optB88-vdW": 1.28, "RPBE": 1.33, "range": "0.05 eV, 4% of their mean size (0.01 eV without RPBE)"}, "reaction_energy_eV": {"rev-vdW-DF2": 0.28, "r²SCAN+rVV10": 0.25, "optB88-vdW": 0.42, "RPBE": 0.6, "range": "0.35 eV, 90% of their mean size (0.17 eV without RPBE)", "signs": "agree"}, "rates": {"about": "By transition-state theory, at kT/h over the highest in free energy of the top and the two sides, with no tunnelling, diffusion or count of equivalent paths. Where two fragments meet, a constant is per site, and is to be multiplied by both coverages. The adsorbate's atoms vibrate harmonically on a rigid slab, with imaginary modes and those under 50 cm⁻¹ raised to that, which understates the entropy of what is loosely bound.", "°C": [200, 300, 400], "forward": {"rev-vdW-DF2_zero_point_change_to_the_top_eV": -0.03, "rev-vdW-DF2_prefactor_over_the_top_at_300_°C_per_s": "6.5e+12", "log10_rate_constant_per_s": {"rev-vdW-DF2": [-0.6, 1.8, 3.4], "r²SCAN+rVV10": [-0.6, 1.8, 3.4], "optB88-vdW": [-0.6, 1.8, 3.4], "RPBE": [-1.1, 1.4, 3.1], "range": [0.5, 0.4, 0.3], "range_without_RPBE": [0.0, 0.0, 0.0]}}, "backward": {"rev-vdW-DF2_zero_point_change_to_the_top_eV": 0.06, "rev-vdW-DF2_prefactor_over_the_top_at_300_°C_per_s": "2.3e+13", "log10_rate_constant_per_s": {"rev-vdW-DF2": [2.0, 4.0, 5.4], "r²SCAN+rVV10": [1.7, 3.7, 5.2], "optB88-vdW": [3.6, 5.3, 6.5], "RPBE": [5.0, 6.4, 7.5], "range": [3.3, 2.7, 2.3], "range_without_RPBE": [1.9, 1.6, 1.3]}}}, "in_rev-vdW-DF2": {"apart": {"Si(CH3)(N(C(CH3)(NCH3))(CH3))*": "N to 2 Ru; C to 1 Ru; N to 1 Ru; Si to 3 Ru", "CH3*": "C to 3 Ru", "SiN(C(CH3)(NCH3))(CH3)*": "N to 2 Ru; C to 1 Ru; N to 1 Ru; Si to 3 Ru"}, "along_the_path": {"before": {"eV_against_the_top_on_the_structures_mesh": -1.13, "parting_Si16–C17_Å": 1.89, "bonded": "N to 1 Ru (×2); Si to 3 Ru"}, "top": {"eV_against_the_top_on_the_structures_mesh": 0.0, "parting_Si16–C17_Å": 2.42, "bonded": "N to 1 Ru (×2); Si to 3 Ru; C to 1 Ru"}, "after": {"eV_against_the_top_on_the_structures_mesh": -0.45, "parting_Si16–C17_Å": 3.27, "bonded": "N to 1 Ru (×2); Si to 3 Ru; C to 3 Ru; H to 1 Ru (×2)"}}, "at_the_top": {"bonds_to_the_slab_Å": {"N5–Ru(s)": [2.13], "N11–Ru(s)": [2.31], "Si16–Ru(s)": [2.29, 2.31, 2.49], "C17–Ru(s)": [2.25]}, "own_bonds_Å": {"C1–N5": 1.47, "N5–C6": 1.31, "C6–C7": 1.5, "C6–N11": 1.4, "N11–C12": 1.48, "N11–Si16": 1.89, "Si16–C17": 2.42}, "bader_charge_e": 0.17, "bader_charges_e": {"C1": 0.3, "N5": -1.09, "C6": 0.96, "C7": 0.02, "N11": -1.3, "C12": 0.29, "Si16": 1.1, "C17": -0.3}, "work_function_eV": {"clean": 5.3, "with_it": 3.49}, "d_band_centre_of_the_bonded_atoms_when_clean_eV": -1.46, "largest_move_of_a_slab_atom_Å": 0.2, "wavenumbers_cm-1": "159i 53 92 111 115 140 162 172 208 219 236 253 274 290 316 354 371 378 430 451 506 533 622 624 682 791 935 994 1008 1072 1087 1093 1094 1132 1184 1250 1345 1352 1365 1369 1392 1397 1412 1418 1426 1439 1459 1527 2784 2825 2878 2910 2933 2942 2956 2975 2985 2993 3013 3081", "structure_Å": "C1 0.00 0.00 2.89; H2 1.08 -0.25 2.88; H3 -0.12 0.96 2.36; H4 -0.35 0.14 3.93; N5 -0.78 -1.02 2.18; C6 -1.17 -2.07 2.87; C7 -0.60 -2.40 4.23; H8 0.29 -1.80 4.45; H9 -1.34 -2.24 5.03; H10 -0.30 -3.45 4.26; N11 -2.15 -2.93 2.36; C12 -2.33 -4.22 3.07; H13 -2.53 -4.08 4.14; H14 -3.18 -4.74 2.62; H15 -1.44 -4.86 2.92; Si16 -3.81 -2.26 1.72; C17 -3.62 0.09 2.25; H18 -3.40 -0.53 3.15; H19 -2.83 0.87 2.27; H20 -4.59 0.55 2.45; Ru(s) -0.89 -0.78 0.07; Ru(s) -2.19 -3.16 0.06; Ru(s) -5.07 -3.19 0.05; Ru(s) -3.62 -0.61 0.12"}}, "run_times": ["a search for a fragment's poses with the learned potential PET-MAD (84 atoms): 1,006 s on 16 vCPUs (Intel Xeon).", "a search for a step's saddles with the learned potential PET-MAD (84 atoms): 683 s on 16 vCPUs (AMD EPYC).", "rev-vdW-DF2 search for a saddle and its ends in our DFT code, with the learned potential PET-MAD choosing the steps (84 atoms): 775 s on 16 vCPUs (AMD EPYC).", "rev-vdW-DF2 relaxation of a slab in our DFT code (64 atoms): 29 s on 16 vCPUs (AMD EPYC).", "rev-vdW-DF2 single point on a slab in our DFT code, with a search for lower electronic states, 3 runs (64 to 84 atoms): 18 to 433 s each on 16 vCPUs (AMD EPYC).", "r²SCAN+rVV10 single point on a slab in our DFT code, with a search for lower electronic states, 2 runs (64 to 84 atoms): 115 to 210 s each on 16 vCPUs (AMD EPYC, Intel Xeon).", "optB88-vdW single point on a slab in our DFT code, with a search for lower electronic states, 2 runs (64 to 84 atoms): 35 to 66 s each on 16 vCPUs (AMD EPYC).", "RPBE single point on a slab in our DFT code, with a search for lower electronic states, 2 runs (64 to 84 atoms): 31 to 111 s each on 16 vCPUs (AMD EPYC, Intel Xeon).", "searches for saddles and their ends with a learned potential, and not DFT (84 atoms): 46 s on one shared H100.", "rev-vdW-DF2 force constants of an adsorbate by finite differences in our DFT code, 4 runs (84 atoms): 466 to 678 s each on 16 vCPUs (AMD EPYC)."]}